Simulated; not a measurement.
{"formula": "ThTc2", "space_group": "P6_3/mmc", "property": "optical response and colour of a metal", "method": {"name": "r²SCAN", "program": "dft", "known_error": "In our tests on 21 metals, its reflectance near 633 nm missed the measured one by 4 percentage points in the median, but by 19 to 28 in copper, TiN and AuAl₂, and in an earlier test by 38 in VN."}, "notes": ["The spectrum is that of independent particles, without local fields or spin–orbit coupling. The free electrons' damping isn't calculated, but taken as 0.1 eV. The transitions between bands are smeared by 0.1 eV, and their lifetimes, which would smooth peaks and dips, are left out.", "A reflectance is a flat surface's at normal incidence, and the colour is that of its mirror reflection in daylight. They and ε are means over polarisations. The film is free-standing and has that mean ε, and the sunlight is AM1.5G. The sphere is far smaller than the wavelength, and a value for a range is a mean over photon energy.", "The lowest plasmon is taken as the first energy at which ε₁ rises through zero with an ε₂ under 2, or under 5 if that zero is sharp. The strongest peak of energy loss can lie far higher. Over 8 eV ε₁ often grazes zero, so the plasmon can be many eV wide, and another zero could have counted. Its energy hasn't been tested against measurement."], "caution": "The crystal's structure or ground state is in some doubt; see the notes after the results.", "structure": {"cell": {"a": 5.229, "c": 9.789}, "sites": [["Th", "4f", "1/3", "2/3", 0.0648], ["Tc", "2a", 0, 0, 0], ["Tc", "6h", 0.8306, 0.6612, 0.25]], "relaxed_in": "r²SCAN", "starting_structure": "a calculated one from the Materials Project"}, "values": {"unscreened_plasma_energy_of_free_electrons_eV": 3.76, "least_unscreened_plasma_energy_over_polarisations_eV": 2.56, "polarisation_of_plasmon_and_onset": "across c", "lowest_plasmon_eV": 11.7, "interband_onset_eV": null, "reflectance_percent": {"450 nm": 63, "550 nm": 64, "633 nm": 66, "650 nm": 67}, "permittivity_at_633_nm": {"ε1": -5.7, "ε2": 38}, "interband_ε2": {"0.5 eV": 122, "0.75 eV": 87, "1 eV": 65, "1.25 eV": 49, "1.5 eV": 53, "2 eV": 37, "3 eV": 27, "5 eV": 12}, "plasmonic_quality_−ε1/ε2_at_633_nm": 0.15, "colour_CIELAB": {"L*": 84, "a*": 1, "b*": 1, "C*": 1}, "sunlight_absorbed_by_an_opaque_piece_percent": 33, "daylight_through_a_10_nm_film_percent": 11, "width_of_hyperbolic_range_eV": 0.0, "absorption_of_a_small_sphere_in_water_um2_per_um3": {"400 to 700 nm": 8.4, "700 to 1350 nm": 2.7}, "mean_interband_ε2_from_800_to_2500_nm": 70}, "ground_state": {"method": "r²SCAN", "program": "dft", "energy_above_hull_meV_per_atom": 0, "magnetic_order": "none"}, "notes_on_the_results": {"notes": ["The free electrons' plasma energy is 3.76 eV (4.2 across c and 2.6 along c). The plasmon is given for light polarised across c, where the crystal conducts best. That polarisation's ε₁ first rises through zero at 1.17 eV, but with an ε₂ of 50 that is too damped to count as a plasmon. The lowest zero that is sharp, or has little loss, is the plasmon at 11.70 eV.", "For light polarised across c, the ε₂ of the transitions between bands is already over 1 at 0.3 eV, the lowest energy that is looked at, so no onset is given. A clear window, in which it stays under 1 just above the plasmon, is looked for only where the plasmon lies under 5 eV.", "At 633 nm, depending on the polarisation, it reflects 67% across c and 63% along c, a contrast of 4 points.", "The absorption of a small sphere of it in water has no strong, clear peak between 0.5 and 5 eV, but rises to 38 μm² per μm³ by 5 eV. The sphere's plasmon needs ε₁ near −3.5 and a small ε₂.", "From 0.3 eV, the lowest energy that is looked at, to 1.05 eV, ε₁ is negative for one polarisation and positive for another, and that is the widest of several such stretches. But to count as hyperbolic it has to be larger in size than ε₂ in both, and no such range is 0.05 eV wide. Within that stretch it comes nearest at 0.68 eV, where ε is −33 + 102i across c and 49 + 84i along c.", "The remaining notes are on the crystal's structure and ground state.", "Learned potentials relaxed some other structures of this formula and put them higher, and DFT didn't calculate them, so one may still be lower."]}, "run_times": {"this_property": ["r²SCAN single point with independent-particle optics (12 atoms, 405 k-points, 156 empty bands): 42 min on 4 vCPUs (AMD EPYC)."]}}